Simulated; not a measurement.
{"material": "A free film of non-polar orthorhombic (Pbcn) ZrO2 with (111) faces, 2 layers of cations thick, at its crystal's own lattice, bare", "series": ["A free film of ZrO2 with faces that come from the fluorite cube's {111}, 2 layers of cations thick, at its crystal's own lattice, bare. What changes is the phase and its face.", "A free film of non-polar orthorhombic (Pbcn) ZrO2 with (111) faces, at its crystal's own lattice, bare. What changes is the thickness.", "A free film of a compound in the phase non-polar orthorhombic (Pbcn) with (111) faces, 2 layers of cations thick, at its crystal's own lattice, bare. What changes is the compound."], "method": "Plane-wave PAW DFT in VASP 6.6.1, with static nuclei and a 600 eV cutoff, on a neutral periodic film of Zr8O16 with 14 Å of vacuum and a dipole correction. It was cut from the crystal's r²SCAN+rVV10 structure (indexed on a cell of 5.029, 5.615 and 5.183 Å at 90.0°, 90.0° and 90.0°), with a face of 7.222 × 7.538 Å at 117.7°. Energies are on a 1×2 k-mesh that is shifted off Γ. Levels are on a 2×2 one with Γ, which can miss a band's edge, and so are HSE06's energies, as differences from r²SCAN+rVV10's. One-shot HSE06 is HSE06's energy and levels on r²SCAN+rVV10's orbitals, without self-consistency. There is no vibrational energy, substrate or electrode. The learned potential PET-MAD, with an electrostatic term of ours, relaxed 272 arrangements of a face on 1 cut between the layers of cations, with the inside held, and then 14 whole films. It also relaxed 11 starts made from the forms that like films take at another thickness or strain, in a smaller cell or in a like compound. With steps from PET-MAD, r²SCAN+rVV10 relaxed 4 structures, and this is the lowest that keeps the phase. The others ended -0.51, -0.59 and -0.60 eV from it. No larger cell was searched, and no other phase unless this film or a like one fell into it. Every atom was free, with no symmetry. The other functionals' values are single points on that structure and on its crystal's. By our own marks, a film keeps its phase if at most a twentieth of its middle layers' bonds break, as few are new, and as vectors they lie within 0.35 Å of the crystal's on average. A bond that moves by over 1.2 Å counts as broken.", "known_errors": ["r²SCAN+rVV10's bare surface energies, as means over Wulff shapes, against 17 measured on oxides, nearly all by calorimetry on powders: 28% off on average (our mark is 25%), and 7 are too large in size; the changes between them are 79% off (mark 50%), and 37 of 49 go the right way. This missed our marks. The measurements disagree too: monoclinic ZrO2 has 3.45 J/m² by its heat of solution (Radha et al., 2009), and 1.93 by that of adsorbing water (Drazin and Castro, 2015).", "r²SCAN+rVV10's shifts of the outer atoms, against 18 from diffraction on TiO2, Al2O3, MgO and ZnO: 64% off on average (our mark is 40%), and 12 are too large in size; 16 of 18 have the right sign. This missed our marks.", "The crystals' ionisation energies in HSE06, one-shot or self-consistent, against 9 from photoemission on oxides and GaN: 7% off on average (our mark is 10%), and 3 are too large in size; the changes between them are 71% off (mark 50%), and 24 of 27 go the right way. This missed our marks.", "A search with twice the effort, from another seed, found a lower form, by over 0.02 J/m², in 0 of 40 bare films that keep their phase. The largest gain was 0.00 J/m², or 0% of their mean surface energy.", "The records give the forms so found, but a film with no such start may have missed as much.", "In PBEsol, Quantum ESPRESSO's energies for each area differ from VASP's by 1.1% on average, in 82 of our bare films.", "On average over the 319 of our bare ZrO2 films that had both, one-shot HSE06 differs from self-consistent HSE06 by 0.2% in the energy for each area, +0.05 eV (+0.6%) in the ionisation energy and +0.12 eV (+2.4%) in the gap."], "doubts": ["Some of these results are doubtful; see the notes after them."], "thickness_at_the_crystal's_density_nm": 0.61, "r²SCAN+rVV10_phase": "Of the 30 bonds that its middle has as cut, it has broken 0, and it has made 0 new. As vectors they lie 0.24 Å from the crystal's. The coordination there is 4.8. So it keeps its phase. It is only metastable, as another film that was found lies 0.60 eV a cell (74 meV per cation) lower in r²SCAN+rVV10, at the same lattice. Of the 30 bonds that that one's middle has as cut, it has broken 0, and it has made 4 new. As vectors they lie 0.38 Å from the crystal's. The coordination there is 5.4. So it has left its phase, as it was cut.", "energies": {"about": "The film's energy over that of its crystal, for the area of its two faces, so it's their mean.", "surface_energy_J_per_m2": {"r²SCAN+rVV10": 1.487, "r²SCAN": 1.288, "PBEsol": 1.204, "LDA": 1.418, "one-shot HSE06": 1.192, "HSE06": 1.191, "spread_as_percent_of_the_main_value": 20}, "the_compound's_usual_phase": "monoclinic (P2₁/c)", "the_film's_energy_over_that_phase's_crystal_meV_per_cation": {"r²SCAN+rVV10": 1260.7, "r²SCAN": 1095.0, "PBEsol": 1065.3, "LDA": 1265.0, "one-shot HSE06": 1004.8, "HSE06": 1007.8}, "its_own_crystal's_part_of_that_meV_per_cation": {"r²SCAN+rVV10": 142.5, "r²SCAN": 125.9, "PBEsol": 159.5, "LDA": 198.1, "one-shot HSE06": 108.6, "HSE06": 112.1}}, "r²SCAN+rVV10_stress": {"about": "The film's stress beyond its crystal's, as the mean of its two faces. It's positive where a face would shrink, and x is along the cell's first axis.", "surface_stress_N_per_m": {"xx": 1.9, "yy": 1.9, "xy": -0.42}}, "levels_eV": {"the_top's_vacuum_over_the_bottom's": {"r²SCAN+rVV10": 0.0, "r²SCAN": 0.0, "PBEsol": 0.0, "LDA": 0.0, "HSE06": 0.0}, "about_the_edges": "Against the vacuum beside each face. The film's own edges are its last filled and first empty levels, wherever in the film they lie. The crystal's edges are those of the bulk, placed by the mean potential at the middle layers' cations, so they leave out surface states and confinement.", "the_film's_own_edges": {"r²SCAN+rVV10": {"top": {"ionisation_energy": 7.1, "electron_affinity": 2.65}, "bottom": {"ionisation_energy": 7.1, "electron_affinity": 2.66}, "gap": 4.44}, "one-shot HSE06": {"top": {"ionisation_energy": 7.84, "electron_affinity": 2.22}, "bottom": {"ionisation_energy": 7.84, "electron_affinity": 2.22}, "gap": 5.62}, "HSE06": {"top": {"ionisation_energy": 7.81, "electron_affinity": 2.31}, "bottom": {"ionisation_energy": 7.81, "electron_affinity": 2.31}, "gap": 5.49}}, "the_crystal's_edges": {"r²SCAN+rVV10": {"top": {"ionisation_energy": 7.22, "electron_affinity": 2.14}, "bottom": {"ionisation_energy": 7.22, "electron_affinity": 2.14}, "gap": 5.08}, "one-shot HSE06": {"top": {"ionisation_energy": 7.98, "electron_affinity": 1.65}, "bottom": {"ionisation_energy": 7.98, "electron_affinity": 1.65}, "gap": 6.34}, "HSE06": {"top": {"ionisation_energy": 7.98, "electron_affinity": 1.74}, "bottom": {"ionisation_energy": 7.98, "electron_affinity": 1.74}, "gap": 6.24}}}, "r²SCAN+rVV10_structure": {"about": "Coordinations are Hoppe's effective ones, with their weighted bond lengths. An anion's charge is Bader's, with its hydrogens'. A face's anions are those down to 1.2 Å under its outer layer of cations.", "space_group_within_0.05_A": "P-1", "its_cut_leaves_two_like_faces": true, "the_crystal": {"coordination": 5.7, "bond_A": 2.096, "bader_charge_e": 2.69, "anions": ["8 O on 3 cations at 2.11 Å, -1.35 e"]}, "layers_of_cations_from_the_top": {"coordination": [4.8, 4.8], "bond_A": [2.059, 2.059], "bader_charge_e": [2.63, 2.63]}, "spacings_between_them_A": [3.049], "their_changes_from_the_crystal's_percent": [0.4], "each_face's_anions_and_any_foreign_ones_inside": {"top": ["3 O on 2 cations at 1.99 Å, -1.27 e", "4 O on 3 cations at 2.14 Å, -1.35 e"], "bottom": ["3 O on 2 cations at 1.99 Å, -1.27 e", "4 O on 3 cations at 2.14 Å, -1.35 e"]}, "cell_A": [[7.222, 0.0, 0.0], [-3.502, 6.675, 0.0], [0.0, 0.0, 19.3]], "fractional_positions": {"O": "0.4547 0.8831 0.6383; 0.0586 0.8996 0.6277; 0.9104 0.2257 0.6209; 0.4764 0.2855 0.5963; 0.2900 0.5080 0.5766; 0.8732 0.5583 0.5406; 0.7177 0.8843 0.5307; 0.3209 0.9166 0.5146; 0.1104 0.1598 0.4853; 0.7133 0.1921 0.4692; 0.5580 0.5180 0.4594; 0.1412 0.5686 0.4233; 0.9547 0.7909 0.4037; 0.5206 0.8506 0.3790; 0.3724 0.1768 0.3720; 0.9763 0.1934 0.3617", "Zr": "0.1825 0.7279 0.5920; 0.1416 0.1725 0.5886; 0.6322 0.1102 0.5762; 0.5947 0.5941 0.5590; 0.8366 0.4825 0.4410; 0.7988 0.9661 0.4237; 0.2896 0.9042 0.4113; 0.2487 0.3487 0.4079"}}, "notes_on_the_results": {"doubts": ["ZrO2's free Pbcn crystal isn't quite a minimum in r²SCAN+rVV10. ", "No barrier towards the lower film was calculated, so this one may only rest on a shoulder on the way there."]}, "run_times": ["a crystal's r²SCAN+rVV10 relaxation in VASP, with steps from PET-MAD, 10 runs (12 to 24 atoms): 274 to 1,537 s each on 16 vCPUs (AMD EPYC, Intel Xeon).", "a search of the faces with the learned potential PET-MAD, 2 runs (24 atoms): 102 to 157 s each on 16 vCPUs (AMD EPYC).", "a film's r²SCAN+rVV10 relaxation in VASP, with steps from PET-MAD, 4 runs (24 atoms): 264 to 1,196 s each on 16 vCPUs (AMD EPYC, Intel Xeon).", "relaxations with the learned potential PET-MAD, 2 runs (24 atoms): 46 to 48 s each on 8 vCPUs (AMD EPYC).", "a film's single points in VASP, in r²SCAN+rVV10, r²SCAN, PBEsol and the LDA, with Bader's charges by critic2 (24 atoms): 301 s on 16 vCPUs (AMD EPYC).", "a film's one-shot HSE06 single point in VASP, after one in r²SCAN+rVV10 (24 atoms): 364 s on 16 vCPUs (AMD EPYC).", "a film's HSE06 single point in VASP, after one in r²SCAN+rVV10 (24 atoms): 1,664 s on 16 vCPUs (AMD EPYC).", "a crystal's single points in VASP, in r²SCAN+rVV10, r²SCAN, PBEsol and the LDA, with Bader's charges by critic2 (12 atoms): 238 s on 8 vCPUs (AMD EPYC).", "a crystal's one-shot HSE06 single point in VASP, after one in r²SCAN+rVV10, 3 runs (12 atoms): 197 to 278 s each on 8 vCPUs (AMD EPYC).", "a crystal's HSE06 single point in VASP, after one in r²SCAN+rVV10, 3 runs (12 atoms): 838 to 1,683 s each on 32 vCPUs (AMD EPYC).", "a crystal's single points in VASP, in r²SCAN+rVV10, r²SCAN, PBEsol and the LDA, with Bader's charges by critic2, 2 runs (12 atoms): 179 to 256 s each on 16 vCPUs (AMD EPYC).", "a crystal's r²SCAN+rVV10 relaxation in VASP, with steps from PET-MAD, 2 runs (12 atoms): 330 to 446 s each on 8 vCPUs (Intel Xeon)."]}